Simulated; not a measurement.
{"material": "amorphous SiO₂/largely crystalline HfO₂ with an oxide layer of 75% In and 25% Ge", "family": "dipole layers between amorphous silica and largely crystalline hafnia", "design": {"dopant": "Ge", "codopant": "In", "share": 75}, "added_cations_1e14_per_cm2": {"Ge": 1.81, "In": 5.44}, "method": "Learned potentials made this structure. NEP89 quenched the two films, and PET-MAD relaxed them, and then, with every mass set to 25 u, melted the middle of the stack at 5000 K, held it at 3200 K for 4.5 ps, cooled it to 1400 K in 9 ps and then to 100 K, and relaxed it. r²SCAN at 500 eV (PAW, Γ point, dipole correction) then relaxed it for up to 12 steps, towards 0.12 eV/Å. Atoms tagged 0 stayed where the potentials put them, and those tagged 2 moved as one body. The undoped stacks' and crystalline oxides' values were calculated beforehand in the DFT code, with the same PAW files. A threshold shift is the vacuum step of a blank, which is the same stack with a layer of HfO₂, less this stack's.", "check_against_measurements": "This method missed its check: for six elements, differences between mean shifts were 0.32 V off, where 0.25 was allowed and predicting no change gives 0.44. That supports a large change's direction, and not its size. The other quantities are unchecked. No measured shift was compared for Ge. No measured shift was compared for In.", "limits": "There is no silicon channel, gate metal or fixed charge, and the layer was put at the interface by hand. The potentials have no explicit long-range electrostatics. PET-MAD's energies favour large dipoles more than r²SCAN's do, so it probably exaggerates differences between layers. The slab's free faces can set its gap. The melt's height is fixed by an assumed volume for each oxide, which the added thickness mostly repeats.", "note": "This is one small glass. Its step scatters from glass to glass by 0.6 to 1.2 V, depending on the layer, so only the mean of many is a prediction. A state's shares are as the DFT code divides it among the atoms, and another division would give other shares.", "zero_of_the_shifts": "The blank only adds HfO₂ to HfO₂, which should shift nothing, yet its vacuum step lies 0.26 ± 0.05 V from that of the stack with no layer, for an unknown cause. So the zero of these shifts is unsure by about that much, and those from the blank were mostly more negative than the measured ones. This layer's mean shift is negative from the blank and positive from the stack with no layer, so the calculation doesn't show which way it moves a threshold.", "threshold_shift_of_all_cells_V": {"mean": -0.143, "standard_error": 0.076, "cells": 127, "mean_from_the_stack_with_no_layer": 0.118}, "left_out_of_the_mean_because": "the gap was under 0.2 eV", "r2SCAN": {"vacuum_step_hafnia_less_silica_eV": -3.527, "slab_gap_eV": 0.019, "highest_filled_state_shares": {"O": 0.96, "Si": 0.04, "Hf": 0.0, "In": 0.0, "Ge": 0.0}, "lowest_empty_state_shares": {"O": 0.5, "Si": 0.02, "Hf": 0.04, "In": 0.41, "Ge": 0.03}, "threshold_shift_V": 1.882, "largest_force_left_eV_per_angstrom": 0.178, "dopants": {"Ge": {"effective_coordination_number": 4.87, "oxygen_bond_angstrom": 1.823, "share_of_its_oxygens_on_Si": 0.5, "share_of_its_oxygens_on_Hf": 0.5}, "In": {"effective_coordination_number": 4.95, "oxygen_bond_angstrom": 2.161, "share_of_its_oxygens_on_Si": 0.41, "share_of_its_oxygens_on_Hf": 0.59}}, "Si_O_Si_bridges": 41, "oxygens_on_one_Si": 14, "O_O_bonds": 0}, "structure_from_the_learned_potentials": {"cell_angstrom": [10.5, 10.5, 29.0], "elements": "O Si Si O O Si Si O O Si O O Si O O O O O Si O O O O O O O O O Si O O Si O O O Si Si O O O Si O O O Si O O Si O O Si Si Si O Si O O O O Si O O Si Si Si O Si Si O O O O O O Hf O Hf Hf O O O O Hf Hf O Hf O O O O O O Hf Hf O O Hf Hf O O Hf O O Hf Hf O O O O Hf Hf O O Hf O O Hf O O O O O Hf O O Hf O Hf O Hf O O O O Hf O O O Hf O O O O Hf O O O O In In Ge O In O O In O O O Ge O In O In O", "tags": "011101000001011010001111010101010000000011110111101000111001010111011001112211222121221112221211221122122221111211211122121212111222221211221121111111111111111111111", "positions_angstrom": [[0.079, 10.281, 7.757], [8.453, 4.309, 15.023], [7.269, 5.704, 11.655], [1.261, 3.766, 9.936], [1.404, 2.57, 7.553], [7.244, 2.766, 12.553], [5.028, 10.358, 7.121], [2.867, 2.865, 5.443], [10.083, 4.404, 7.777], [9.795, 4.608, 6.165], [2.537, 8.238, 8.526], [8.901, 8.747, 12.113], [1.362, 2.436, 5.932], [1.191, 7.049, 10.607], [4.764, 0.368, 11.166], [9.0, 10.304, 5.598], [7.35, 4.046, 11.507], [5.268, 10.115, 8.7], [1.043, 3.939, 8.353], [8.203, 4.44, 5.814], [8.804, 9.101, 9.386], [7.815, 6.05, 13.12], [1.957, 1.247, 10.383], [0.872, 9.362, 10.056], [4.459, 1.349, 6.818], [8.027, 6.769, 10.608], [0.972, 0.906, 5.541], [4.405, 8.221, 10.44], [0.024, 10.211, 6.12], [1.328, 2.951, 12.353], [4.045, 9.175, 6.588], [4.374, 1.7, 11.97], [6.815, 3.069, 7.597], [0.403, 8.743, 5.598], [2.076, 5.134, 7.958], [9.358, 0.05, 8.809], [3.682, 5.298, 8.18], [0.218, 3.483, 5.405], [10.279, 6.094, 5.716], [7.656, 1.917, 5.478], [4.381, 6.649, 10.888], [1.825, 8.517, 13.034], [0.895, 6.139, 13.093], [3.684, 2.893, 11.097], [0.621, 7.326, 6.338], [3.979, 5.589, 9.74], [5.08, 7.17, 15.792], [5.257, 9.604, 10.236], [6.695, 9.174, 10.805], [2.228, 7.192, 6.128], [1.269, 9.055, 14.51], [4.264, 2.882, 6.289], [7.805, 0.562, 6.343], [8.265, 0.832, 7.888], [0.706, 0.293, 10.731], [5.581, 2.417, 12.869], [7.874, 1.34, 12.243], [6.435, 10.212, 6.339], [4.238, 3.925, 7.546], [1.802, 7.128, 12.144], [4.31, 6.599, 7.427], [3.291, 6.536, 12.089], [3.308, 7.849, 7.137], [2.058, 2.78, 10.911], [1.109, 7.982, 9.222], [9.868, 0.931, 10.058], [7.058, 3.302, 6.026], [8.118, 8.427, 10.703], [5.726, 6.125, 11.553], [5.545, 3.432, 5.41], [0.199, 7.421, 7.923], [6.938, 8.987, 17.59], [9.693, 7.267, 20.001], [4.619, 4.025, 15.99], [4.166, 3.812, 22.069], [0.284, 3.815, 23.544], [3.404, 0.438, 17.956], [8.457, 0.306, 18.186], [5.581, 5.567, 21.586], [3.052, 5.562, 21.781], [2.726, 0.311, 23.592], [4.361, 0.308, 19.796], [6.829, 2.061, 23.17], [0.406, 5.56, 19.468], [8.303, 5.563, 21.782], [6.83, 9.061, 23.17], [1.703, 3.954, 19.246], [9.883, 1.946, 18.089], [4.463, 2.17, 17.994], [7.975, 7.311, 23.594], [5.535, 3.815, 23.542], [5.579, 2.065, 21.584], [3.233, 3.839, 17.898], [1.581, 9.06, 23.171], [9.687, 5.354, 14.77], [9.797, 3.757, 19.942], [1.58, 5.561, 23.172], [4.167, 7.312, 22.071], [3.33, 1.318, 13.217], [1.954, 2.008, 17.529], [1.58, 2.061, 23.17], [0.284, 0.315, 23.543], [1.874, 2.784, 14.912], [9.418, 3.812, 22.07], [9.416, 7.314, 22.07], [0.284, 7.317, 23.546], [0.33, 2.066, 21.586], [1.5, 0.181, 14.854], [9.748, 0.292, 19.93], [5.619, 9.008, 19.462], [5.608, 5.647, 19.529], [3.053, 9.061, 21.782], [7.191, 5.082, 15.641], [8.282, 7.32, 18.37], [7.976, 0.311, 23.592], [4.346, 3.914, 19.836], [5.912, 2.098, 19.447], [7.83, 3.293, 13.962], [2.725, 7.309, 23.594], [3.052, 2.064, 21.781], [4.296, 5.646, 17.861], [8.302, 9.063, 21.782], [5.718, 9.173, 15.953], [2.726, 3.811, 23.595], [6.704, 6.026, 17.788], [9.416, 0.313, 22.068], [1.703, 0.046, 19.097], [0.062, 1.697, 16.089], [2.07, 5.197, 16.625], [4.165, 0.313, 22.069], [5.534, 0.316, 23.542], [0.331, 5.567, 21.587], [8.302, 2.063, 21.78], [5.534, 7.315, 23.545], [0.469, 8.975, 19.5], [0.331, 9.065, 21.586], [1.528, 7.278, 18.856], [7.272, 1.972, 17.922], [6.831, 5.561, 23.171], [5.581, 9.065, 21.587], [9.537, 8.924, 18.107], [4.441, 7.336, 19.988], [7.976, 3.811, 23.594], [0.714, 2.045, 19.48], [0.592, 0.274, 12.345], [9.452, 5.648, 18.063], [10.132, 8.827, 14.476], [6.874, 3.947, 19.54], [2.914, 7.192, 17.172], [9.459, 7.128, 13.466], [1.3, 1.532, 13.467], [6.999, 9.661, 14.655], [4.156, 2.206, 14.959], [4.461, 0.38, 16.016], [10.091, 1.722, 14.145], [8.725, 10.46, 13.565], [9.232, 3.378, 16.17], [9.175, 0.359, 16.286], [1.992, 8.258, 15.708], [5.645, 5.557, 16.339], [4.199, 9.005, 17.81], [1.205, 4.812, 14.746], [6.985, 7.433, 19.826], [8.459, 3.732, 18.166], [6.885, 0.179, 19.6]]}, "structure_after_r2SCAN": {"cell_angstrom": [10.5, 10.5, 29.0], "elements": "O Si Si O O Si Si O O Si O O Si O O O O O Si O O O O O O O O O Si O O Si O O O Si Si O O O Si O O O Si O O Si O O Si Si Si O Si O O O O Si O O Si Si Si O Si Si O O O O O O Hf O Hf Hf O O O O Hf Hf O Hf O O O O O O Hf Hf O O Hf Hf O O Hf O O Hf Hf O O O O Hf Hf O O Hf O O Hf O O O O O Hf O O Hf O Hf O Hf O O O O Hf O O O Hf O O O O Hf O O O O In In Ge O In O O In O O O Ge O In O In O", "tags": "011101000001011010001111010101010000000011110111101000111001010111011001112211222121221112221211221122122221111211211122121212111222221211221121111111111111111111111", "positions_angstrom": [[0.079, 10.281, 7.757], [8.342, 4.314, 14.616], [7.295, 5.52, 11.351], [1.191, 3.8, 9.95], [1.404, 2.57, 7.553], [7.177, 2.616, 12.24], [5.028, 10.358, 7.121], [2.867, 2.865, 5.443], [10.083, 4.404, 7.777], [9.795, 4.608, 6.165], [2.537, 8.238, 8.526], [8.833, 8.607, 12.0], [1.362, 2.436, 5.932], [1.262, 7.025, 10.553], [4.614, 0.261, 11.135], [9.0, 10.304, 5.598], [7.234, 3.864, 11.149], [5.268, 10.115, 8.7], [1.043, 3.939, 8.353], [8.203, 4.44, 5.814], [8.773, 9.092, 9.323], [8.114, 5.651, 12.717], [1.912, 1.282, 10.272], [0.838, 9.324, 10.014], [4.459, 1.349, 6.818], [7.934, 6.71, 10.362], [0.972, 0.906, 5.541], [4.403, 8.145, 10.423], [0.024, 10.211, 6.12], [1.29, 2.914, 12.355], [4.045, 9.175, 6.588], [4.256, 1.628, 11.892], [6.815, 3.069, 7.597], [0.403, 8.743, 5.598], [2.076, 5.134, 7.958], [9.358, 0.05, 8.809], [3.682, 5.298, 8.18], [0.218, 3.483, 5.405], [10.279, 6.094, 5.716], [7.656, 1.917, 5.478], [4.427, 6.582, 10.885], [1.843, 8.356, 13.081], [0.888, 6.005, 12.867], [3.611, 2.876, 11.064], [0.621, 7.326, 6.338], [4.008, 5.534, 9.741], [4.725, 6.825, 15.454], [5.215, 9.551, 10.207], [6.66, 9.135, 10.763], [2.228, 7.192, 6.128], [1.144, 8.951, 14.468], [4.264, 2.882, 6.289], [7.805, 0.562, 6.343], [8.265, 0.832, 7.888], [0.735, 0.259, 10.67], [5.55, 2.3, 12.67], [7.774, 1.159, 12.038], [6.435, 10.212, 6.339], [4.238, 3.925, 7.546], [1.857, 7.051, 12.08], [4.31, 6.599, 7.427], [3.348, 6.466, 12.097], [3.308, 7.849, 7.137], [1.993, 2.783, 10.879], [1.116, 7.962, 9.193], [9.859, 0.896, 10.084], [7.058, 3.302, 6.026], [8.056, 8.356, 10.573], [5.784, 6.056, 11.552], [5.545, 3.432, 5.41], [0.199, 7.421, 7.923], [6.601, 8.638, 17.21], [9.271, 6.965, 19.62], [4.598, 3.826, 15.664], [3.789, 3.479, 21.685], [-0.093, 3.482, 23.16], [2.978, 0.048, 17.494], [8.039, -0.005, 17.747], [5.204, 5.234, 21.203], [2.675, 5.229, 21.397], [2.349, -0.022, 23.208], [3.965, 0.03, 19.364], [6.452, 1.728, 22.786], [0.02, 5.253, 19.097], [7.926, 5.229, 21.398], [6.453, 8.727, 22.786], [1.3, 3.678, 18.844], [9.395, 1.65, 17.748], [4.018, 1.832, 17.462], [7.598, 6.977, 23.21], [5.158, 3.482, 23.158], [5.202, 1.732, 21.2], [2.795, 3.536, 17.467], [1.204, 8.726, 22.787], [9.683, 5.237, 14.596], [9.4, 3.435, 19.576], [1.203, 5.228, 22.788], [3.79, 6.979, 21.687], [3.284, 1.321, 13.212], [1.463, 1.674, 17.31], [1.203, 1.728, 22.786], [-0.092, -0.018, 23.159], [1.476, 2.578, 14.885], [9.041, 3.479, 21.686], [9.04, 6.98, 21.686], [-0.093, 6.983, 23.162], [-0.047, 1.732, 21.202], [1.353, 0.06, 14.808], [9.358, -0.032, 19.541], [5.255, 8.678, 19.079], [5.2, 5.274, 19.145], [2.676, 8.728, 21.398], [7.131, 5.29, 15.096], [7.917, 7.0, 17.964], [7.599, -0.023, 23.208], [3.981, 3.447, 19.485], [5.436, 1.766, 19.013], [7.706, 3.214, 13.648], [2.348, 6.976, 23.21], [2.675, 1.73, 21.397], [3.766, 5.301, 17.751], [7.925, 8.729, 21.398], [5.414, 8.788, 15.564], [2.349, 3.478, 23.211], [6.344, 5.562, 17.397], [9.039, -0.02, 21.685], [1.331, -0.349, 18.72], [-0.3, 1.599, 15.792], [1.854, 4.936, 16.2], [3.788, -0.021, 21.685], [5.157, -0.017, 23.158], [-0.046, 5.233, 21.203], [7.926, 1.73, 21.396], [5.157, 6.982, 23.161], [0.072, 8.654, 19.101], [-0.046, 8.732, 21.202], [1.124, 6.939, 18.534], [6.798, 1.662, 17.47], [6.454, 5.228, 22.787], [5.204, 8.732, 21.203], [9.148, 8.626, 17.694], [4.076, 7.026, 19.648], [7.599, 3.478, 23.21], [0.293, 1.714, 19.092], [0.815, 0.123, 12.261], [9.07, 5.338, 17.705], [10.04, 8.645, 14.358], [6.474, 3.579, 19.198], [2.632, 6.848, 16.931], [9.492, 6.996, 13.242], [1.283, 1.394, 13.436], [6.719, 9.334, 14.32], [4.701, 1.846, 14.837], [4.277, -0.052, 15.716], [9.922, 1.475, 13.84], [8.495, 10.298, 13.494], [8.875, 3.258, 15.843], [8.734, 0.192, 15.833], [1.818, 8.32, 15.797], [5.544, 5.305, 15.806], [3.897, 8.649, 17.506], [1.113, 4.499, 14.269], [6.586, 7.066, 19.387], [8.015, 3.436, 17.8], [6.498, -0.129, 19.188]]}, "run_times": ["melt and quench of 2 cells with the learned potential PET-MAD, 64 runs (165 atoms): 2,403 to 6,592 s each on 4 vCPUs (AMD EPYC, Intel Xeon).", "r²SCAN relaxation, 128 runs (165 atoms): 144 to 1,420 s each on 16 vCPUs (AMD EPYC, Intel Xeon).", "HSE06 single point, 4 runs (165 atoms): 436 to 690 s each on 16 vCPUs (AMD EPYC, Intel Xeon)."]}